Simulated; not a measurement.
{"material": "amorphous Si₆₂Na₂₀Li₁₈ oxide", "family": "silicate glasses and oxynitrides", "design": {"base": "Si", "second": "Li", "second_percent": 18, "third": "Na", "third_percent": 20, "fourth": null, "fourth_percent": 0, "nitrogen": 0}, "nominal_atomic_percent": {"Li": 7.41, "Na": 8.23, "O": 58.85, "Si": 25.51}, "method": "One cell of this glass, which learned potentials quenched from the melt and DFT then relaxed. One cell's values scatter about the glass's. Springs kept the hot anions from pairing. So fast a quench leaves more disorder than a real glass has, and the composition may really crystallise or unmix. VASP then calculated the cells in r²SCAN+rVV10 at one k-point, without spin. A learned potential proposes how the ions follow a strain or a field, and directions in which it slides are pinned. That can leave one cell's modulus a fifth too high. The moduli are Voigt's averages, an upper bound. Neighbours are counted within 1.32 times the cation's usual distance to its three nearest anions, and their means are over the cations. The mean bond length averages each kind of bond's median. The formation energy is from the elements' crystals and molecules, with no correction. The electrons' responses are plain r²SCAN's. The spectrum is of independent electrons on a finer mesh, with the empty bands raised by HSE06's shift. Tauc's line is fitted where α is 30,000 to 200,000 per cm, and no gap is given where it ends well below the cells' lowest transitions. The index is at 633 nm, from ε∞ in a finite field, with that spectrum's dispersion.", "check_against_measurements": {"summary": "Against measurements on dense films and bulk glasses of oxides and oxynitrides, this method's mean error, and its root-mean-square error in a change, were: density 1% low and 5% (45 cases); Young's modulus 18% low and 21% (29 cases); index 1% high and 3% (34 cases); dielectric constant κ 3% low and 37% (76 cases); Tauc gap 13% low and 23% (31 cases, and 1 with no value). Over amorphous materials of all sorts, they were 1% high and 2% for 50 bond lengths, and 1% high and 13% for 53 coordination numbers. No formation energy or thermal conductivity was compared.", "properties": {"density": {"bar": "met", "least_change_taken_as_resolved": "12%"}, "Young's modulus": {"bar": "missed, with an error in a change of 21% (23% among films), against a bar of 11% and 64% for predicting no change", "least_change_taken_as_resolved": "26%"}, "refractive index": {"bar": "missed, with an error in a change of 4.1% among films, against a bar of 3.5% and 19% for predicting no change", "least_change_taken_as_resolved": "7%"}, "dielectric constant κ": {"bar": "missed, with an error in a change of 37% (45% among films), against a bar of 15% and 90% for predicting no change", "least_change_taken_as_resolved": "45%"}, "Tauc gap": {"bar": "missed, with an error in a change of 23%, against a bar of 9% and 39% for predicting no change", "least_change_taken_as_resolved": "26%"}, "mean bond length": {"bar": "missed, with an error in a change of 2.7% among films, against a bar of 2% and 22% for predicting no change", "least_change_taken_as_resolved": "4%"}, "mean coordination number": {"bar": "missed, with an error in a change of 13% (15% among films), against a bar of 10% and 69% for predicting no change", "least_change_taken_as_resolved": "17%"}}}, "atoms_in_the_cell": {"Li": 8, "Na": 8, "O": 60, "Si": 26}, "density_g_per_cm3": 2.416, "youngs_modulus_gpa": 64.197, "mean_coordination": 4.19, "mean_bond_length_angstrom": 1.872, "formation_energy_ev_per_atom": -2.812, "static_dielectric_constant": 5.68, "refractive_index": 1.517, "tauc_gap_ev": 6.028, "bulk_modulus_gpa": 33.62, "shear_modulus_gpa": 27.162, "electronic_dielectric_constant": 2.273, "hse06_gap_between_levels_at_gamma_ev": 5.268, "failures": [], "structure_from_the_learned_potential": {"cubic_cell_side_angstrom": 11.083, "positions_angstrom": {"Li": [[9.366, 7.868, 6.544], [10.589, 8.864, 1.243], [4.396, 10.336, 10.215], [5.276, 2.458, 2.26], [10.381, 5.198, 5.801], [6.642, 7.593, 2.133], [6.551, 5.164, 0.637], [4.066, 4.369, 0.277]], "Na": [[1.978, 4.571, 8.795], [7.832, 10.951, 1.208], [2.046, 7.944, 3.283], [4.473, 7.41, 0.453], [2.41, 1.171, 1.811], [2.948, 5.361, 5.79], [1.673, 9.45, 10.968], [5.174, 4.799, 8.646]], "O": [[2.798, 1.657, 5.758], [8.912, 6.469, 5.412], [8.958, 4.22, 3.553], [7.238, 10.829, 4.969], [5.759, 1.386, 9.602], [5.516, 6.049, 1.917], [3.732, 3.286, 1.85], [1.962, 3.6, 4.186], [7.965, 2.468, 10.595], [3.925, 7.398, 7.553], [7.909, 9.142, 6.849], [0.933, 5.028, 11.069], [6.173, 1.417, 1.101], [7.337, 0.397, 7.776], [9.677, 10.954, 3.784], [2.75, 1.328, 8.356], [10.397, 1.72, 8.185], [0.787, 9.671, 4.646], [0.505, 10.85, 6.98], [7.263, 3.757, 5.535], [9.186, 1.315, 5.919], [8.254, 6.606, 2.807], [9.59, 10.29, 8.559], [1.014, 1.096, 3.905], [10.358, 2.96, 0.243], [10.639, 5.691, 2.121], [3.469, 7.568, 4.928], [5.33, 9.196, 6.084], [0.991, 7.622, 1.053], [7.887, 6.933, 10.017], [9.015, 9.021, 0.344], [8.431, 4.652, 1.011], [0.783, 0.155, 9.63], [3.552, 8.693, 9.91], [3.021, 0.363, 10.896], [7.283, 8.361, 4.409], [6.964, 3.006, 7.945], [9.39, 3.767, 6.928], [0.364, 2.702, 5.921], [2.7, 9.492, 6.558], [0.256, 8.262, 6.734], [5.022, 1.436, 7.054], [6.435, 8.482, 0.606], [3.569, 3.685, 7.398], [1.296, 3.234, 1.879], [6.329, 3.83, 3.105], [9.242, 4.675, 9.652], [1.548, 7.308, 8.838], [6.325, 6.007, 4.463], [1.672, 2.633, 10.324], [2.176, 5.626, 2.25], [7.643, 5.481, 7.791], [0.572, 10.283, 2.089], [0.781, 5.632, 6.902], [7.27, 9.416, 9.423], [3.969, 4.849, 3.804], [9.938, 6.861, 8.284], [3.673, 6.009, 9.815], [7.905, 1.854, 3.718], [5.726, 3.791, 10.777]], "Si": [[0.449, 6.937, 7.717], [3.228, 7.375, 9.077], [8.99, 3.655, 10.884], [8.703, 6.036, 8.959], [1.555, 2.244, 4.921], [6.318, 2.3, 10.881], [3.526, 2.125, 7.154], [2.145, 1.119, 9.834], [8.526, 0.653, 4.607], [7.788, 4.041, 7.03], [1.131, 9.558, 6.233], [2.698, 4.112, 2.773], [7.61, 3.415, 3.993], [0.819, 3.43, 0.386], [10.867, 0.174, 8.372], [3.874, 8.365, 6.211], [0.237, 10.774, 3.54], [6.248, 1.542, 8.076], [5.419, 5.255, 3.298], [7.704, 8.468, 10.732], [9.126, 5.304, 2.344], [7.753, 6.792, 4.396], [6.843, 9.383, 5.591], [8.025, 10.095, 8.204], [10.13, 2.336, 6.729], [0.933, 6.07, 1.277]]}}, "structure_relaxed_by_dft": {"cubic_cell_side_angstrom": 10.987, "positions_angstrom": {"Li": [[9.291, 7.788, 6.505], [10.5, 8.807, 1.182], [4.528, 10.207, 10.244], [5.236, 2.417, 2.28], [10.326, 5.13, 5.709], [6.521, 7.599, 2.169], [6.517, 5.213, 0.557], [4.045, 4.401, 0.259]], "Na": [[1.983, 4.509, 8.696], [7.807, 10.915, 1.235], [1.995, 7.897, 3.232], [4.29, 7.352, 0.568], [2.473, 1.179, 1.786], [2.945, 5.331, 5.767], [1.724, 9.414, 10.882], [5.144, 4.779, 8.569]], "O": [[2.81, 1.646, 5.631], [8.861, 6.402, 5.361], [8.926, 4.177, 3.55], [7.15, 10.756, 4.938], [5.656, 1.354, 9.495], [5.447, 6.021, 1.895], [3.706, 3.254, 1.828], [1.874, 3.629, 4.143], [7.88, 2.335, 10.534], [3.874, 7.275, 7.489], [7.866, 9.052, 6.788], [0.892, 4.982, 10.914], [6.033, 1.338, 1.095], [7.331, 0.408, 7.724], [9.576, 10.804, 3.725], [2.76, 1.296, 8.227], [10.25, 1.702, 8.165], [0.803, 9.585, 4.585], [0.474, 10.78, 6.905], [7.171, 3.689, 5.482], [9.129, 1.325, 5.836], [8.167, 6.538, 2.76], [9.529, 10.15, 8.541], [0.941, 1.125, 3.869], [10.282, 2.864, 0.187], [10.564, 5.675, 2.088], [3.424, 7.51, 4.861], [5.284, 9.097, 6.063], [1.004, 7.586, 0.972], [7.755, 6.839, 10.013], [8.863, 8.956, 0.394], [8.37, 4.552, 1.01], [0.825, 0.139, 9.549], [3.57, 8.619, 9.838], [3.08, 0.361, 10.797], [7.226, 8.302, 4.348], [6.906, 3.003, 7.908], [9.303, 3.77, 6.86], [0.408, 2.693, 5.961], [2.675, 9.407, 6.539], [0.24, 8.188, 6.688], [5.032, 1.408, 6.914], [6.258, 8.466, 0.62], [3.585, 3.66, 7.298], [1.278, 3.217, 1.843], [6.29, 3.811, 3.049], [9.092, 4.583, 9.548], [1.527, 7.27, 8.811], [6.262, 5.957, 4.448], [1.711, 2.61, 10.196], [2.189, 5.604, 2.171], [7.527, 5.486, 7.708], [0.61, 10.215, 2.03], [0.772, 5.567, 6.89], [7.158, 9.304, 9.333], [3.922, 4.799, 3.788], [9.826, 6.82, 8.278], [3.624, 5.925, 9.784], [7.845, 1.823, 3.621], [5.701, 3.761, 10.671]], "Si": [[0.429, 6.878, 7.699], [3.208, 7.298, 9.029], [8.891, 3.547, 10.778], [8.575, 5.983, 8.914], [1.525, 2.255, 4.876], [6.218, 2.24, 10.793], [3.541, 2.099, 7.033], [2.201, 1.094, 9.721], [8.451, 0.642, 4.547], [7.7, 4.034, 6.964], [1.114, 9.479, 6.181], [2.667, 4.092, 2.742], [7.556, 3.378, 3.944], [0.821, 3.382, 0.339], [10.773, 0.168, 8.326], [3.833, 8.274, 6.17], [0.234, 10.683, 3.483], [6.208, 1.528, 7.994], [5.366, 5.215, 3.268], [7.551, 8.401, 10.681], [9.061, 5.245, 2.317], [7.695, 6.73, 4.354], [6.783, 9.3, 5.548], [7.968, 9.989, 8.153], [10.039, 2.334, 6.703], [0.932, 6.035, 1.209]]}}, "run_times": ["melt and quench on the learned potential PET-MAD-S 1.6 (with VASP's single points, to correct its pressure), 6 runs (102 atoms): 4,443 to 6,888 s each on 4 vCPUs (AMD EPYC).", "r²SCAN+rVV10 relaxation in VASP, 6 runs (102 atoms): 396 to 1,273 s each on 16 vCPUs (AMD EPYC, Intel Xeon).", "r²SCAN response to a field in VASP, 4 runs (102 atoms): 860 to 1,852 s each on 16 vCPUs (AMD EPYC, Intel Xeon).", "r²SCAN+rVV10 force constants in VASP, 4 runs (102 atoms): 763 to 1,349 s each on 16 vCPUs (AMD EPYC).", "r²SCAN+rVV10 elastic constants in VASP, 6 runs (102 atoms): 1,252 to 2,685 s each on 16 vCPUs (AMD EPYC, Intel Xeon).", "HSE06 levels in VASP, 4 runs (102 atoms): 84 to 167 s each on 16 vCPUs (AMD EPYC).", "r²SCAN optical spectrum in VASP, 4 runs (102 atoms): 523 to 666 s each on 16 vCPUs (AMD EPYC).", "r²SCAN response to a field in VASP (again, by damped steps, as the Born charges had missed their sum rule) (102 atoms): 1,998 s on 16 vCPUs (AMD EPYC)."]}